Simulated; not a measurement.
{"material": "amorphous Ta₀.₈Si₀.₂O₂.₄ on 4H-SiC", "family": "amorphous insulators on GaN and silicon carbide", "design": {"channel": "4H-SiC", "host": "Ta", "guest": "Si", "share": 0.2, "nitrogen": 0}, "what": "one cell of amorphous Ta₀.₈Si₀.₂O₂.₄", "formula": "Ta24O72Si6", "method": "Quenched from the melt with the learned potential PET-MAD, which also gave the vibrations, and relaxed with its cell in r²SCAN (our DFT code). The gap with vibrations is from one snapshot, so its difference from the gap at rest is noisy. A gap is at Γ. It passes over one filled level for every 20 anions, and up to as many empty ones that are spread over fewer than ten atoms. The optical permittivity is from r²SCAN in VASP.", "check_against_measurements": {"summary": "Barriers for holes were compared with 18 photoemission values from three groups, mostly of simple oxides on GaN. A change of insulator within one group's values was 0.63 eV off, against 1.03 eV for predicting no change, but among the metal oxides alone it was hardly better than predicting no change. Barriers for electrons failed the same check (1.6 eV off, no better than no change), and oxynitrides, the interface's own dipole and the other properties are unchecked.", "properties": {"barrier for holes": {"bar": "missed, with an error in a change of 0.63 eV, where 0.5 was allowed and predicting no change gives 1.03", "least_change_taken_as_resolved": "0.65 eV"}}, "failed": {"barrier for electrons": "an error in a change of 1.63 eV, against a bar of 0.50 and 1.60 for predicting no change"}}, "known_limit": "Against 12 measured cases on GaN and SiC, ten of this method's conduction edges were within about 0.8 eV, as often high as low. MgO's was about 3 eV too low, and that of an oxide of Al and Ti 1.5 eV too high. So a change in the barrier for electrons between insulators was no better than predicting none.", "caveats": ["By our own rule, a cell is partly crystallised if its cations' strongest Bragg peak is over half a perfect crystal's. Glassy ones have 0.15 to 0.4 of it, and some lie between.", "The hybrid's gaps of these glasses can miss those of real films by about 2 eV either way. Silica's is 9.9 eV against a measured 8.9 (Afanas'ev and Stesmans, 2000), and MgO's barriers on GaN are 2.3 eV for holes and 0.1 for electrons, against a measured 1.2 and 2.8 (Supardan and colleagues, 2019)."], "quench_ps": 13.8, "partly_crystallised": false, "density_g_cm3": 5.597, "optical_permittivity_zz": 3.294, "gap_ev": {"r2scan": 4.091, "hse06": 5.188, "dielectric_dependent_pbe0": 6.462, "dielectric_dependent_pbe0_with_vibrations": 6.271}, "cations": {"Si": {"anions_around": 4.0, "median_bond_angstrom": 1.637}, "Ta": {"anions_around": 5.542, "median_bond_angstrom": 1.94}}, "largest_force_left_ev_angstrom": 0.026, "structure_from_learned_potential": {"lattice_angstrom": [[11.868, 0.0, 0.0], [0.0, 11.868, 0.0], [0.0, 0.0, 11.868]], "sites_fractional": [["O", 0.6026, 0.2029, 0.21], ["O", 0.2379, 0.3313, 0.81], ["O", 0.0013, 0.2381, 0.0142], ["O", 0.721, 0.1083, 0.3623], ["Ta", 0.1397, 0.4566, 0.8096], ["Ta", 0.4351, 0.5407, 0.8421], ["O", 0.0142, 0.8862, 0.5707], ["Ta", 0.1651, 0.8594, 0.5473], ["O", 0.4715, 0.0254, 0.6307], ["O", 0.9173, 0.7087, 0.5059], ["Ta", 0.8462, 0.8603, 0.566], ["O", 0.9175, 0.8437, 0.8009], ["O", 0.3542, 0.8854, 0.3011], ["O", 0.3133, 0.5419, 0.52], ["O", 0.6546, 0.5915, 0.0293], ["Ta", 0.1464, 0.2887, 0.06], ["Ta", 0.4912, 0.808, 0.2699], ["Ta", 0.6297, 0.6554, 0.7159], ["O", 0.2697, 0.2154, 0.999], ["Ta", 0.3666, 0.2475, 0.8643], ["O", 0.1947, 0.9025, 0.1605], ["O", 0.8429, 0.487, 0.114], ["O", 0.4165, 0.2368, 0.7036], ["Si", 0.2356, 0.947, 0.2849], ["O", 0.7043, 0.5653, 0.5752], ["O", 0.9377, 0.4574, 0.5408], ["O", 0.4404, 0.5754, 0.0057], ["O", 0.4918, 0.1847, 0.9466], ["O", 0.5239, 0.6809, 0.1634], ["O", 0.1561, 0.4251, 0.9972], ["O", 0.9504, 0.6309, 0.7267], ["O", 0.2836, 0.1063, 0.7941], ["O", 0.8125, 0.2681, 0.2123], ["Si", 0.7084, 0.2272, 0.2946], ["O", 0.9022, 0.6752, 0.9651], ["O", 0.2363, 0.9613, 0.9503], ["O", 0.533, 0.5285, 0.7118], ["O", 0.0908, 0.2985, 0.4482], ["O", 0.7657, 0.7457, 0.65], ["O", 0.6236, 0.8316, 0.9763], ["O", 0.6343, 0.0427, 0.0443], ["Ta", 0.8183, 0.4266, 0.2586], ["Ta", 0.7943, 0.5598, 0.9702], ["Si", 0.1839, 0.5668, 0.5483], ["O", 0.1175, 0.5213, 0.4361], ["O", 0.652, 0.5082, 0.247], ["O", 0.1603, 0.2849, 0.2179], ["Ta", 0.8734, 0.5972, 0.5982], ["O", 0.2924, 0.5515, 0.7978], ["Ta", 0.86, 0.9945, 0.8166], ["Ta", 0.3858, 0.5176, 0.3773], ["O", 0.65, 0.8775, 0.2468], ["O", 0.7322, 0.6143, 0.8245], ["O", 0.2316, 0.0844, 0.3006], ["O", 0.9654, 0.4113, 0.3166], ["O", 0.1647, 0.7013, 0.5591], ["O", 0.1003, 0.5969, 0.8746], ["O", 0.2893, 0.1709, 0.5027], ["Ta", 0.0172, 0.7308, 0.8652], ["Si", 0.2171, 0.853, 0.0338], ["O", 0.7541, 0.2341, 0.9876], ["O", 0.8411, 0.898, 0.4067], ["O", 0.4165, 0.4747, 0.2201], ["Si", 0.6908, 0.9496, 0.9626], ["O", 0.2124, 0.9966, 0.6395], ["O", 0.442, 0.3871, 0.8805], ["O", 0.3449, 0.8534, 0.5415], ["O", 0.525, 0.9244, 0.401], ["Ta", 0.1687, 0.9775, 0.8078], ["O", 0.8116, 0.5501, 0.3733], ["O", 0.7111, 0.3413, 0.3705], ["O", 0.162, 0.8993, 0.3944], ["O", 0.6946, 0.9843, 0.8276], ["O", 0.8283, 0.957, 0.9765], ["O", 0.8437, 0.9908, 0.6547], ["O", 0.1375, 0.494, 0.6536], ["Ta", 0.4951, 0.8876, 0.5551], ["O", 0.8642, 0.1652, 0.8066], ["O", 0.3122, 0.3581, 0.3719], ["Ta", 0.6148, 0.202, 0.0482], ["O", 0.0311, 0.0347, 0.8362], ["Ta", 0.5398, 0.5047, 0.1262], ["O", 0.5372, 0.7646, 0.6394], ["O", 0.0992, 0.7983, 0.9875], ["O", 0.6134, 0.7115, 0.3862], ["O", 0.5772, 0.3682, 0.0632], ["O", 0.5231, 0.4834, 0.4378], ["Ta", 0.6593, 0.5684, 0.4103], ["Ta", 0.3423, 0.1161, 0.6383], ["Ta", 0.4896, 0.7483, 0.0172], ["Ta", 0.2154, 0.2394, 0.3667], ["O", 0.4683, 0.8701, 0.1246], ["Si", 0.024, 0.4214, 0.4395], ["O", 0.5151, 0.6923, 0.8476], ["O", 0.1419, 0.828, 0.7658], ["O", 0.0073, 0.3659, 0.8202], ["O", 0.8105, 0.4217, 0.8937], ["O", 0.6768, 0.9128, 0.5347], ["Ta", 0.6956, 0.9519, 0.3752], ["O", 0.3259, 0.7719, 0.0058], ["Ta", 0.8914, 0.2817, 0.9029], ["O", 0.4015, 0.6696, 0.3397]]}, "structure_after_r2scan": {"lattice_angstrom": [[12.168, -0.409, 0.136], [-0.409, 11.787, -0.027], [0.136, -0.027, 11.729]], "sites_fractional": [["O", 0.5867, 0.1877, 0.2064], ["O", 0.2421, 0.3295, 0.8005], ["O", 0.9911, 0.254, 0.0332], ["O", 0.7078, 0.0915, 0.3565], ["Ta", 0.1474, 0.4516, 0.8057], ["Ta", 0.4365, 0.5406, 0.8379], ["O", 0.0119, 0.8849, 0.5593], ["Ta", 0.1554, 0.8523, 0.5477], ["O", 0.4583, 0.019, 0.6212], ["O", 0.8963, 0.7095, 0.5072], ["Ta", 0.8432, 0.8662, 0.5642], ["O", 0.923, 0.84, 0.8156], ["O", 0.3666, 0.9307, 0.3004], ["O", 0.3043, 0.5653, 0.5151], ["O", 0.6724, 0.6005, 0.0533], ["Ta", 0.1431, 0.2963, 0.0617], ["Ta", 0.4799, 0.8301, 0.2563], ["Ta", 0.6375, 0.6645, 0.7228], ["O", 0.25, 0.2128, 0.993], ["Ta", 0.3593, 0.2472, 0.8642], ["O", 0.2065, 0.8957, 0.1582], ["O", 0.8347, 0.4771, 0.1189], ["O", 0.4212, 0.2344, 0.7065], ["Si", 0.2405, 0.9569, 0.2814], ["O", 0.7132, 0.5686, 0.5884], ["O", 0.9437, 0.4415, 0.5406], ["O", 0.456, 0.5734, 0.0045], ["O", 0.4765, 0.1881, 0.9531], ["O", 0.5179, 0.6961, 0.159], ["O", 0.1676, 0.4305, 0.9915], ["O", 0.9397, 0.6272, 0.7213], ["O", 0.278, 0.107, 0.788], ["O", 0.7948, 0.2574, 0.2071], ["Si", 0.6914, 0.2092, 0.2906], ["O", 0.913, 0.6669, 0.969], ["O", 0.257, 0.9505, 0.9392], ["O", 0.5349, 0.5305, 0.7122], ["O", 0.088, 0.2881, 0.4413], ["O", 0.7576, 0.7663, 0.6678], ["O", 0.6217, 0.8314, 0.9816], ["O", 0.6271, 0.0483, 0.0252], ["Ta", 0.8077, 0.4134, 0.2654], ["Ta", 0.798, 0.557, 0.9747], ["Si", 0.1742, 0.5639, 0.5386], ["O", 0.1162, 0.5096, 0.4242], ["O", 0.6563, 0.5163, 0.2608], ["O", 0.1739, 0.3015, 0.2171], ["Ta", 0.8762, 0.5799, 0.5878], ["O", 0.2974, 0.5517, 0.796], ["Ta", 0.8722, 0.9896, 0.826], ["Ta", 0.3943, 0.5363, 0.3846], ["O", 0.6313, 0.887, 0.2363], ["O", 0.7204, 0.6111, 0.8394], ["O", 0.2227, 0.0932, 0.2927], ["O", 0.9527, 0.3928, 0.316], ["O", 0.1346, 0.6913, 0.5496], ["O", 0.1012, 0.595, 0.8586], ["O", 0.2911, 0.1766, 0.4984], ["Ta", 0.0207, 0.7243, 0.8556], ["Si", 0.2247, 0.8457, 0.0285], ["O", 0.7406, 0.2468, 0.9784], ["O", 0.847, 0.9036, 0.3993], ["O", 0.4272, 0.4907, 0.2309], ["Si", 0.6916, 0.951, 0.9606], ["O", 0.2141, 0.9927, 0.6358], ["O", 0.436, 0.389, 0.8869], ["O", 0.3298, 0.828, 0.554], ["O", 0.5285, 0.8942, 0.4127], ["Ta", 0.1723, 0.9712, 0.8085], ["O", 0.8139, 0.5277, 0.3956], ["O", 0.6925, 0.3247, 0.3668], ["O", 0.1743, 0.8955, 0.3926], ["O", 0.7097, 0.9709, 0.8228], ["O", 0.8235, 0.964, 0.9872], ["O", 0.8658, 0.9913, 0.6616], ["O", 0.1387, 0.485, 0.6472], ["Ta", 0.4746, 0.8702, 0.5609], ["O", 0.88, 0.16, 0.8232], ["O", 0.3142, 0.3735, 0.3823], ["Ta", 0.6034, 0.2039, 0.044], ["O", 0.0437, 0.0291, 0.8477], ["Ta", 0.5503, 0.5152, 0.1293], ["O", 0.5375, 0.7536, 0.6316], ["O", 0.1056, 0.7993, 0.9758], ["O", 0.6759, 0.7329, 0.3959], ["O", 0.5762, 0.3737, 0.0738], ["O", 0.5252, 0.5191, 0.4546], ["Ta", 0.6724, 0.5828, 0.4155], ["Ta", 0.3426, 0.1165, 0.6312], ["Ta", 0.4813, 0.7516, 0.0115], ["Ta", 0.219, 0.247, 0.366], ["O", 0.4514, 0.8808, 0.1077], ["Si", 0.0214, 0.4059, 0.4324], ["O", 0.5124, 0.7007, 0.8441], ["O", 0.1355, 0.823, 0.7466], ["O", 0.0155, 0.3591, 0.8269], ["O", 0.8271, 0.4283, 0.8874], ["O", 0.6897, 0.9218, 0.5387], ["Ta", 0.7, 0.9312, 0.3769], ["O", 0.3181, 0.7544, 0.0034], ["Ta", 0.8915, 0.2847, 0.915], ["O", 0.4123, 0.6927, 0.3446]]}, "run_times": ["r²SCAN and HSE06 on the channel's crystal in our DFT code (8 atoms): 8 s on 16 vCPUs (Intel Xeon).", "melt, quench and vibrations of the glass with PET-MAD, 6 runs (102 atoms): 1,055 to 2,287 s each on 4 vCPUs (AMD EPYC, Intel Xeon).", "r²SCAN relaxation of the glass in our DFT code, 6 runs (102 atoms): 179 to 364 s each on 16 vCPUs (AMD EPYC, Intel Xeon).", "levels of the glass in our DFT code, once with HSE06 and twice with dielectric-dependent PBE0, 6 runs (102 atoms): 189 to 661 s each on 16 vCPUs (AMD EPYC, Intel Xeon).", "melt and quench of the insulator on the channel with PET-MAD, 10 runs (282 atoms): 726 to 1,433 s each on 16 vCPUs (AMD EPYC, Intel Xeon).", "r²SCAN relaxation of the stack in our DFT code, 10 runs (378 atoms): 248 to 568 s each on 16 vCPUs (AMD EPYC, Intel Xeon)."]}